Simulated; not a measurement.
{"formula": "SrIn6Sn4", "space_group": "P-6m2", "property": "relaxed structure and formation energy", "method": {"name": "r²SCAN", "program": "dft", "known_error": "On alloys and other crystals with few anions or none in our tests, it missed measured formation enthalpies by 0.05 eV per atom and volumes by 1.5% on average. Its competing phases and elements may have used any of our builds. Put on one zero, their energies agreed within 0.13 meV per atom in nine of ten, but about one magnetic run in fifty ended in another state."}, "notes": ["A learned potential took the relaxation's first steps, and DFT finished it. No distortion of lower symmetry was looked for, except any that an order of spins or orbitals brings, so the crystal may be unstable against one.", "The values with spin–orbit coupling rest on a further run, with no atom moved. All the others leave it out.", "The hull is built from a list of measured and predicted phases of these elements, in the same method. Most of those were relaxed by a learned potential and then loosely by DFT, which in a few left the potential's cell as it was.", "The states at the Fermi level are averaged over about 0.1 eV.", "A label such as In1 counts that element's sites, in the structure's order.", "The formation energy is relative to fcc Sr (ferromagnetic in r²SCAN, unlike the real metal; the moments lower that metal by about 8 meV per Sr atom), tetragonal In and grey Sn.", "Our list of phases has no other structure of this formula, so none was compared.", "r²SCAN puts grey tin, the reference for Sn, about 0.1 eV per atom too far below white tin, the metal (against the real difference in Mehl et al., arXiv:2010.07168). So a metal's formation energy can be about 0.1 eV too high for each Sn atom, as our fit to measured intermetallics also finds, with a wide scatter. That changes its energy above the hull only where elemental Sn is a competing phase."], "structure": {"cell": {"a": 9.289, "c": 4.288}, "sites": [["Sr", "1a", 0, 0, 0], ["In", "3j", 0.5388, 0.4612, 0], ["In", "3k", 0.1934, 0.8066, 0.5], ["Sn", "1c", "1/3", "2/3", 0], ["Sn", "3k", 0.8158, 0.1842, 0.5]], "relaxed_in": "r²SCAN", "before_relaxation": {"source": "a calculated one from the Alexandria database", "space_group": "P-6m2", "cell": {"a": 9.396, "c": 4.282}, "sites": [["Sr", "1a", 0, 0, 0], ["In", "3j", 0.536, 0.464, 0], ["In", "3k", 0.1928, 0.8072, 0.5], ["Sn", "1c", "1/3", "2/3", 0], ["Sn", "3k", 0.8145, 0.1855, 0.5]]}}, "values": {"formation_energy_eV_per_atom": -0.067, "energy_above_hull_meV_per_atom": 122, "cohesive_energy_eV_per_atom": 2.72, "band_gap_eV": 0.0, "states_at_fermi_level_per_eV_per_atom": 0.5, "unenhanced_sommerfeld_coefficient_mJ_per_K2_per_mol_of_atoms": 1.17, "density_g_per_cm3": 6.48, "volume_Å3_per_atom": 29.13, "magnetic_order": "none", "formation_energy_with_spin_orbit_eV_per_atom": -0.067, "band_gap_with_spin_orbit_eV": 0.0, "states_at_fermi_level_with_spin_orbit_per_eV_per_atom": 0.49, "dimensions_of_bonding": 3, "is_polar": false, "nearest_neighbours_Å": {"In–Sn": 3.04, "Sr–Sn": 3.66}, "neighbours": {"Sr": "6 Sn at 3.66 Å, 6 In at 3.78 Å and 2 Sr at 4.29 Å", "In1": "5 Sn (4 at 3.11 and 1 at 3.31 Å) and 6 In (2 at 3.56 and 4 at 3.63 Å)", "In2": "4 Sn (2 at 3.04 and 2 at 3.11 Å), 4 In at 3.63 Å and 2 Sr at 3.78 Å", "Sn1": "9 In (6 at 3.11 and 3 at 3.31 Å) [tricapped trigonal prism]", "Sn2": "6 In (2 at 3.04 and 4 at 3.11 Å) and 2 Sr at 3.66 Å"}, "lowest_mixture_of_other_formulas": [{"formula": "SrIn6", "space_group": "P4/nbm", "share_of_atoms": 0.636, "formation_energy_eV_per_atom": -0.297, "structure_is_from": "Alexandria"}, {"formula": "Sn", "share_of_atoms": 0.364}], "energy_above_that_mixture_meV_per_atom": 122}, "notes_on_the_results": {"notes": ["No lower state came from starting with parallel or opposed spins."]}, "run_times": {"relaxation_and_ground_state": ["The learned potential PET-MAD, first guess at the structure, which DFT may not use (11 atoms): 10 s on 4 vCPUs (Intel Xeon).", "r²SCAN single point, 6 runs (11 atoms): from 14 s (128 k-points, light settings) to 50 s (128 k-points, spin-polarised, light settings) on 4 vCPUs (Intel Xeon), summing to 3.1 min.", "r²SCAN single point, 4 runs (22 atoms, spin-polarised, light settings): from 17 s to 38 s (both of those: 64 k-points) on 16 vCPUs (Intel Xeon), summing to 1.7 min.", "r²SCAN relaxation, 2 runs (11 atoms, 4 steps): 13 s (144 k-points) and 38 s (324 k-points) on 16 vCPUs (Intel Xeon).", "r²SCAN single point with band energies (11 atoms, 225 k-points, bands at 88 k-points): 19 s on 16 vCPUs (Intel Xeon).", "r²SCAN single point with density of states (11 atoms, 112 k-points, 896-point k-mesh for the density of states): 8 s on 16 vCPUs (AMD EPYC).", "r²SCAN+SOC single point with density of states (11 atoms, 112 k-points, 896-point k-mesh for the density of states): 65 s on 16 vCPUs (Intel Xeon).", "Together these used 79 vCPU-minutes."]}}